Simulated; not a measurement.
{"formula": "Sr13Al6Si8O", "space_group": "C2/m", "property": "relaxed structure and formation energy", "method": {"name": "r²SCAN", "program": "dft", "known_error": "On alloys and other crystals with few anions or none in our tests, it missed measured formation enthalpies by 0.05 eV per atom and volumes by 1.5% on average. Its competing phases and elements may have used one too. Put on one zero, their energies agreed within 0.13 meV per atom in nine of ten, but about one magnetic run in fifty ended in another state."}, "notes": ["A learned potential took the relaxation's first steps, and DFT finished it. No distortion of lower symmetry was looked for, except any that an order of spins or orbitals brings, so the crystal may be unstable against one.", "The hull is built from a list of measured and predicted phases of these elements, in the same method. Most of those were relaxed by a learned potential and then loosely by DFT, which in a few left the potential's cell as it was.", "The states at the Fermi level are averaged over about 0.1 eV.", "A label such as Sr1 counts that element's sites, in the structure's order.", "Our list of phases has no other structure of this formula, so none was compared."], "structure": {"cell": {"a": 22.861, "b": 4.833, "c": 17.538, "beta": 125.25}, "sites": [["Sr", "2a", 0, 0, 0], ["Sr", "4i", 0.3056, 0, 0.3523], ["Sr", "4i", 0.3061, 0, 0.1089], ["Sr", "4i", 0.3154, 0, 0.609], ["Sr", "4i", 0.3475, 0, 0.8843], ["Sr", "4i", 0.4974, 0, 0.1402], ["Sr", "4i", 0.4984, 0, 0.3797], ["Al", "4i", 0.0658, 0, 0.3092], ["Al", "4i", 0.0692, 0, 0.5523], ["Al", "4i", 0.0726, 0, 0.7948], ["Si", "4i", 0.13, 0, 0.2338], ["Si", "4i", 0.1325, 0, 0.965], ["Si", "4i", 0.1386, 0, 0.4834], ["Si", "4i", 0.1443, 0, 0.7282], ["O", "2b", 0, 0.5, 0]], "relaxed_in": "r²SCAN", "before_relaxation": {"source": "a calculated one from the Materials Project", "space_group": "C2/m", "cell": {"a": 22.897, "b": 4.84, "c": 17.561, "beta": 125.24}, "sites": [["Sr", "2a", 0, 0, 0], ["Sr", "4i", 0.3061, 0, 0.353], ["Sr", "4i", 0.3065, 0, 0.1089], ["Sr", "4i", 0.3152, 0, 0.6086], ["Sr", "4i", 0.3454, 0, 0.8829], ["Sr", "4i", 0.4977, 0, 0.1409], ["Sr", "4i", 0.4985, 0, 0.3794], ["Al", "4i", 0.0661, 0, 0.3091], ["Al", "4i", 0.0693, 0, 0.5525], ["Al", "4i", 0.0725, 0, 0.7949], ["Si", "4i", 0.1307, 0, 0.2339], ["Si", "4i", 0.1329, 0, 0.9658], ["Si", "4i", 0.1391, 0, 0.4838], ["Si", "4i", 0.1448, 0, 0.7286], ["O", "2b", 0, 0.5, 0]]}}, "values": {"formation_energy_eV_per_atom": -0.662, "energy_above_hull_meV_per_atom": 5, "cohesive_energy_eV_per_atom": 3.7, "band_gap_eV": 0.0, "states_at_fermi_level_per_eV_per_atom": 0.23, "unenhanced_sommerfeld_coefficient_mJ_per_K2_per_mol_of_atoms": 0.55, "density_g_per_cm3": 3.24, "volume_Å3_per_atom": 28.26, "magnetic_order": "none", "dimensions_of_bonding": 3, "is_polar": false, "nearest_neighbours_Å": {"Sr–O": 2.42, "Al–Si": 2.46, "Sr–Si": 3.25, "Sr–Al": 3.28}, "neighbours": {"Sr1": "2 O at 2.42 Å (180° apart) and 4 Si (2 at 3.40 and 2 at 3.42 Å)", "Sr2": "5 Si (1 at 3.29, 2 at 3.32 and 2 at 3.40 Å), 2 Al at 3.36 Å and 8 Sr at 4.02 to 4.38 Å", "Sr3": "5 Si (1 at 3.25 and 4 at 3.40 Å), 2 Al at 3.31 Å and 2 Sr at 3.96 Å", "Sr4": "2 Al at 3.28 Å, 5 Si (1 at 3.30, 2 at 3.32 and 2 at 3.40 Å) and 6 Sr (1 at 3.99, 4 at 4.02 and 1 at 4.14 Å)", "Sr5": "1 O at 2.85 Å, 5 Si (4 at 3.41 and 1 at 3.79 Å) and 4 Sr (2 at 3.73, 1 at 3.76 and 1 at 3.81 Å)", "Sr6": "1 O at 2.49 Å, 4 Al (2 at 3.42 and 2 at 3.44 Å), 4 Si (2 at 3.43 and 2 at 3.46 Å) and 7 Sr at 3.47 to 4.19 Å", "Sr7": "8 Al (2 at 3.43, 4 at 3.46 and 2 at 3.48 Å), 4 Si (2 at 3.56 and 2 at 3.60 Å) and 6 Sr at 4.14 to 4.23 Å", "Al1, Al2 and Al3": "2 Si at 2.46 to 2.52 Å, 1 Al at 2.58 Å and 6 Sr at 3.28 to 3.48 Å", "Si1 and Si2": "1 Al at 2.46 to 2.48 Å and 8 Sr at 3.25 to 3.46 Å", "Si3 and Si4": "2 Al at 2.49 to 2.52 Å (114 to 116° apart) and 7 Sr at 3.30 to 3.79 Å", "O": "6 Sr (2 at 2.42, 2 at 2.49 and 2 at 2.85 Å) [OSr₆ octahedron, uneven bonds]"}, "lowest_mixture_of_other_formulas": [{"formula": "Sr3Al2Si2", "space_group": "Immm", "share_of_atoms": 0.75, "formation_energy_eV_per_atom": -0.483, "structure_is_from": "the Materials Project"}, {"formula": "Sr3SiO", "space_group": "Pnma", "share_of_atoms": 0.179, "formation_energy_eV_per_atom": -1.487, "structure_is_from": "the Materials Project"}, {"formula": "SrSi", "space_group": "Cmcm", "share_of_atoms": 0.071, "formation_energy_eV_per_atom": -0.547, "structure_is_from": "the Materials Project"}], "energy_above_that_mixture_meV_per_atom": 5}, "notes_on_the_results": {"notes": ["The formation energy is relative to fcc Sr (ferromagnetic in r²SCAN, unlike the real metal; the moments lower it by about 8 meV per atom), fcc Al, diamond Si and O₂ molecules.", "The relaxed crystal is itself among the listed phases, one from the Materials Project, and the Materials Project or the COD lists a sample in its space group.", "No moments survive from a start with parallel spins."]}, "run_times": {"relaxation_and_ground_state": ["The learned potential PET-MAD, first guess at the structure, which DFT may not use (28 atoms): 11 s on 4 vCPUs (AMD EPYC).", "r²SCAN single point, 4 runs (28 atoms): from 12 s (48 k-points, light settings) to 15 s (120 k-points) on 16 vCPUs (AMD EPYC), summing to 55 s.", "r²SCAN relaxation (28 atoms, 54 k-points, 4 steps): 15 s on 16 vCPUs (AMD EPYC).", "r²SCAN single point with band energies (28 atoms, 81 k-points, bands at 114 k-points): 48 s on 16 vCPUs (AMD EPYC).", "Together these used 32 vCPU-minutes."]}}